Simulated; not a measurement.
{"formula": "CaGe(PO4)2", "space_group": "C2/m", "property": "surface energy and band edges", "of": {"face": "(1 0 1)", "termination": "2 O, with 2 O at 0.19 Å and P at 0.68 Å beneath it as cut"}, "method": {"name": "r²SCAN on a slab, with HSE06 for the band edges that are marked so", "program": "dft", "known_error": "In our tests on ten faces, ionisation energies were on average 0.4 eV off in HSE06 and 0.8 in r²SCAN, and up to 1.1 and 1.7 too low (MgO), and seven faces' affinities 0.3 and 0.4 eV off on average, and up to 0.9 and 1.2; the surface energy is untested."}, "notes": ["The band edges are the crystal's own, and leave out the face's states in the gap.", "The slab is bare and stoichiometric. A learned potential (PET-OMat) chose its cut and starting positions, from which r²SCAN relaxed it, with its middle held. A reconstruction may have been missed.", "The remaining notes are on the crystal's structure and ground state.", "A measured crystal that otherwise matches it is reported with a distortion to a lower symmetry, which the calculated one lacks.", "The gap in r²SCAN is typically 20 to 30% too narrow, by our tests."], "caution": "Some of these results are doubtful; see the notes after them.", "values": {"surface_energy_J_per_m2": 0.75, "ionisation_energy_eV": 7.93, "electron_affinity_eV": 2.85, "ionisation_energy_hse06_eV": 8.77, "electron_affinity_hse06_eV": 2.5, "gap_at_face_eV": 3.7, "filled_surface_states_above_valence_top_eV": 0.13, "empty_surface_states_below_conduction_bottom_eV": 1.25, "tensile_surface_stress_averaged_over_directions_N_per_m": 3.1, "outer_atoms_move_out_from_slab_middle_A": {"O": -0.21}}, "structure": {"cell": {"a": 7.742, "b": 5.112, "c": 6.992, "beta": 92.7}, "sites": [["Ca", "2a", 0, 0, 0], ["Ge", "2c", 0, 0, 0.5], ["P", "4i", 0.3635, 0, 0.7167], ["O", "4i", 0.2338, 0, 0.5452], ["O", "4i", 0.2937, 0, 0.913], ["O", "8j", 0.0208, 0.2514, 0.3021]], "relaxed_in": "r²SCAN", "starting_structure": "a calculated one from the Open Quantum Materials Database", "slab": {"atoms": 84, "thickness_A": 17.7, "surface_cell": {"a": 5.11, "b": 10.67, "gamma": 90.0}}}, "ground_state": {"method": "r²SCAN", "program": "dft", "energy_above_hull_meV_per_atom": 0, "magnetic_order": "none"}, "notes_on_the_results": {"notes": ["Relaxing moves O atoms by up to 1.3 Å, so the values are of a face that has rearranged, and may no longer end as it was cut.", "The cut breaks 7.3 Ca–O (2.47 Å) and 3.7 Ge–O (1.82 Å) bonds per nm², besides 7.3 Ca–O (3.06 Å) contacts, for the two new faces together."]}, "run_times": {"this_property": ["The learned potential PET-OMat, first guess at the structure, which DFT may not use (12 atoms): 11 s on 4 vCPUs (AMD EPYC).", "The learned potential PET-OMat, screening and relaxations of candidate slabs, 3 runs (at most 128 atoms): from 2.4 min (1 face) to 15 min (12 faces) on 16 vCPUs (AMD EPYC), summing to 21 min.", "r²SCAN relaxation in a fixed cell, 6 runs (8 k-points, cell with vacuum): from 16 s (48 atoms, 5 steps) to 81 s (72 atoms, 7 steps) on 16 vCPUs, summing to 4.0 min.", "r²SCAN single point, 10 runs: from 7 s (24 atoms, 60 k-points) to 63 s (72 atoms, 15 k-points, cell with vacuum) on 16 vCPUs, summing to 3.5 min.", "r²SCAN single point, 2 runs (12 atoms): 11 s (90 k-points) and 19 s (80 k-points) on 4 vCPUs.", "r²SCAN single point with band energies, 3 runs (cell with vacuum): from 41 s (72 atoms, 10 k-points, bands at 22 k-points) to 2.2 min (84 atoms, 8 k-points, bands at 18 k-points) on 16 vCPUs, summing to 4.2 min.", "r²SCAN single point with band energies, 2 runs (12 atoms, 48 k-points, bands at 1 k-point): 9 to 10 s each on 4 vCPUs (Intel Xeon).", "HSE06 single point with band energies (12 atoms, 48 k-points, bands at 1 k-point): 9 s on 16 vCPUs (Intel Xeon).", "HSE06 single point, 3 runs (6 k-points, cell with vacuum): from 34 s (48 atoms) to 68 s (60 atoms) on 16 vCPUs (AMD EPYC), summing to 2.5 min.", "Together these used 9.6 vCPU-hours.", "These runs were for 3 cuts of its faces together."]}}